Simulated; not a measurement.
{"formula": "YInBr4", "space_group": "C2/m", "property": "band gap", "method": {"name": "HSE06, without phonons or spin–orbit coupling, but for the values that name the coupling", "program": "dft", "known_error": "In our tests on 31 oxides and halides of Zn, Cd, Ga, In, Ge, Sn or Sb, HSE06's gap was nearly always narrower than the measured one, by 0.55 eV on average."}, "notes": ["Coordinates of k are in the reciprocal axes of the conventional cell."], "structure": {"cell": {"a": 12.427, "b": 4.182, "c": 8.255, "beta": 104.98}, "sites": [["Y", "2a", 0, 0, 0], ["In", "2d", 0, 0.5, 0.5], ["Br", "4i", 0.1359, 0, 0.3209], ["Br", "4i", 0.3747, 0, 0.0943]], "relaxed_in": "r²SCAN+rVV10", "starting_structure": "a calculated one from the Alexandria database"}, "values": {"band_gap_eV": 2.93, "gap_type": "indirect, but nearly direct", "valence_top_at": "zone-boundary point k = (0, 0, 0.5)", "conduction_bottom_at": "zone-boundary point k = (1, 0, −0.5)", "least_direct_gap_eV": 2.94, "least_direct_gap_at": "zone-boundary point k = (1, 0, −0.5)", "band_gap_with_spin_orbit_eV": 2.91}, "ground_state": {"method": "r²SCAN+rVV10", "program": "dft", "energy_above_hull_meV_per_atom": 53, "band_gap_eV": 2.34, "magnetic_order": "none"}, "notes_on_the_results": {"notes": ["The gap with spin–orbit coupling is HSE06's, less the 0.02 eV that the coupling takes from the gap in r²SCAN on this structure."]}, "run_times": {"this_property": ["HSE06 single point with band energies (6 atoms, 60 k-points, bands at 3 k-points): 14 s on 16 vCPUs (Intel Xeon).", "r²SCAN single point, 2 runs (6 atoms): 11 s (200 k-points) and 12 s (60 k-points) on 4 vCPUs (Intel Xeon).", "r²SCAN single point with band energies, 2 runs (6 atoms, 60 k-points): 11 s (bands at 26 k-points) and 15 s (bands at 87 k-points) on 4 vCPUs (Intel Xeon).", "r²SCAN+SOC single point with band energies (6 atoms, 60 k-points, with a search for the band edges over many further k-points): 6 s on 16 vCPUs (AMD EPYC).", "Together these used 8.6 vCPU-minutes.", "Of these, the runs added for a study of the band edges with spin–orbit coupling (methods run: r²SCAN, r²SCAN+SOC) used 4.9 vCPU-minutes.", "A calculation may also rest on runs that weren't added for it."]}}